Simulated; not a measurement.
{"formula": "ScRh", "space_group": "Pm-3m", "property": "electron–phonon coupling and superconductivity", "method": {"name": "Harmonic phonons and their coupling to the electrons by linear response in r²SCAN, without spin–orbit coupling, and then the isotropic Eliashberg equations, with an assumed μ* of 0.13, the conventional value (arXiv:cond-mat/9604124), which we take at the phonons' root mean square energy", "program": "dft", "known_error": "In our tests on 39 superconductors it gave 0.3 to 5.5 times the measured transition temperature, and typically 1.3 times, on 20 its λ was typically 1.5 times the value inferred from experiment, and a few metals that hardly superconduct, or don't, got transitions of up to 12 K."}, "notes": ["The mesh of phonons stands for a supercell 14 Å wide. The electrons' smearing of 0.4 eV, with which the phonons were calculated, can hide a weak charge-density wave. For the sums over the Fermi surface, the phonons and their coupling were interpolated onto a much denser mesh.", "A transition temperature of zero means that none was found down to 0.1 K."], "values": {"electron_phonon_coupling_lambda": 0.06, "lambda_by_the_element_that_moves": {"Sc": 0.04, "Rh": 0.03}, "three_lowest_branches_share_of_lambda_percent": 44, "most_strongly_coupled_share_of_the_zone_that_gives_half_of_lambda_percent": 16, "superconducting_temperature_K": 0.0, "superconducting_temperature_at_other_mu_star_K": {"0.10": 0, "0.16": 0}, "superconducting_temperature_anisotropic_K": 0.0, "sommerfeld_coefficient_with_phonon_enhancement_mJ_per_K2_per_mol_of_formula_units": 1.3, "states_of_both_spins_at_fermi_level_per_eV_per_atom": 0.26, "plasma_energy_eV": 4.5, "root_mean_square_fermi_speed_1e6_m_per_s": 0.7, "coupling_weighted_logarithmic_mean_phonon_energy_meV": 18, "coupling_weighted_root_mean_square_phonon_energy_meV": 23, "lambda_times_mean_square_phonon_energy_meV2": 34, "phonon_energy_below_which_half_of_lambda_lies_meV": 20, "highest_phonon_energy_meV": 41}, "measured": ["Measured: Sommerfeld coefficient 0.785 mJ/(K²·mol of atoms) (CsCl type)."], "structure": {"cell": {"a": 3.21}, "sites": [["Sc", "1a", 0, 0, 0], ["Rh", "1b", 0.5, 0.5, 0.5]], "relaxed_in": "r²SCAN", "starting_structure": "a measured one from the Crystallography Open Database"}, "ground_state": {"method": "r²SCAN", "program": "dft", "energy_above_hull_meV_per_atom": 0, "magnetic_order": "none"}, "notes_on_the_results": {"notes": ["With an eighth of the points on the mesh for the Fermi surface, λ comes out 1% higher. The full mesh's density of states is within 3% of the converged one. The phonons' own mesh wasn't refined. At q = (0.5, 0, 0) and q = (0.5, 0.5, 0) in the reciprocal axes of the cell that is given, where a distortion would double the primitive cell, the phonons are merely interpolated, so an instability there could be missed."]}, "run_times": {"this_property": ["r²SCAN single point (2 atoms, 256 k-points): 3 s on 4 vCPUs (Intel Xeon 6975P-C).", "r²SCAN relaxation, 2 runs (2 atoms, 2 steps): 4 s (2,916 k-points) and 7 s (6,912 k-points) on 4 vCPUs.", "r²SCAN DFPT electron–phonon coupling with its ground state, Boltzmann resistivity and Eliashberg equations (2 atoms, 1,458 k-points, 54-point q-mesh, 35,152-point fine k- and q-mesh): 3.5 min on 16 vCPUs (AMD EPYC).", "Together these used 57 vCPU-minutes."]}}